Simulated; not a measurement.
{"property": "how strain changes a hop's barrier", "host": "zinc-blende GaP", "formula": "GaP", "defect": "an interstitial C", "symbol": "C_i", "method": "Plane-wave PAW DFT, in a supercell of 256 sites with one k-point away from Γ, Gaussian smearing of 0.01 eV and no symmetry, at 0 K and without vibrations, dispersion or spin–orbit coupling. The starts are the lowest form and the highest saddle of the lowest path for long-range travel that a search with elastic bands had found in r²SCAN, without strain and with an older build. r²SCAN relaxed the atoms to 0.005 eV/Å without strain, and to 0.01 at each strain of the series. The saddle, to twice those forces, came from a minimum-mode search that tested its curvature and order once but not its ends, and was mostly followed by relaxations across that mode and our own Newton steps along it. HSE06 and PBEsol each moved the atoms again, without strain. Each method has its own lattice and elastic constants, and its cutoff's middle is 450 eV in r²SCAN, 390 eV in HSE06 and 390 eV in PBEsol. Each relaxed cell was searched for lower electronic states. A strained one starts from the unstrained structure and magnetic order, so another form may come lower under strain. Dipoles come from the stress less the perfect supercell's, averaged over the defect's own symmetry.", "known_error": "This kind missed its check against measurements. The main methods missed five measured migration volumes, all small, by 93% of their mean size on average. Only one was in a host with a gap, germanium, where r²SCAN has the right sign but over twice the size. No saddle's anisotropy was checked. A migration volume can depend on the supercell's size, mostly in oxides and Ge. In r²SCAN a larger supercell changed 13 of 77 migration volumes by over 10% and 0.5 Å³, with a median of 19% among those. Ten of them were among the 32 in oxides, and two among the five in Ge.", "definitions": "Strain and stress are positive in tension. The conventional cell's a lies along x and its b in the plane of x and y, and tensors are listed as xx, yy, zz, yz, xz and xy. The elastic dipole is minus the formation energy's slope in the strain, with the atoms' chemical potentials fixed. The relaxation volume is that energy's slope in the pressure, where 1 Å³ is 6.24 meV/GPa. It's the crystal's change of volume at a fixed number of sites. An atom's listed neighbours are only its nearest, and may leave out bonds that are over about a tenth longer. The barrier is the saddle's energy over the lowest form's, which needn't lie beside it, and leaves out the defect's formation. The migration dipole is the saddle's less the mean over the lowest form's orientations, and a positive migration volume means that pressure raises the barrier. Under biaxial strain the crystal is a film on the named plane with a free face, and under uniaxial stress a bar along the named direction with free sides, both by linear elasticity. Slopes are for the printed orientation under each equivalent plane or direction. The series takes at each sign the one that lowers the energy most, as if the defect could turn, and does so for the form and the saddle separately, so it gives the easiest copy of this hop, which needn't be enough for long-range travel. The barrier's slopes hold only while a strain splits the lowest form's orientations by less than kT.", "notes": ["This charge needn't be the stable one at a given Fermi level."], "host_crystal": {"space_group": "F-43m", "a_b_c_Å": {"r²SCAN": [5.452, 5.452, 5.452], "HSE06": [5.465, 5.465, 5.465], "PBEsol": [5.438, 5.438, 5.438]}, "volume_per_atom_Å3": {"r²SCAN": 20.26, "HSE06": 20.4, "PBEsol": 20.1}, "bulk_modulus_GPa": {"r²SCAN": 88, "HSE06": 88, "PBEsol": 85}, "elastic_constants_in_r²SCAN_GPa": {"C11": 142, "C12": 61, "C44": 73}, "band_gap_eV": {"r²SCAN": 1.85, "HSE06": 2.27, "PBEsol": 1.46}, "gap_under_pressure_meV_per_GPa": {"r²SCAN": -19.1, "HSE06": -20.1, "PBEsol": -21.1}}, "lowest_form": {"charge": 0, "net_spin_μB": 0, "structure_in_r²SCAN": {"point_group_within_0.04_Å": "mm2", "in_words": "One C lies between the sites, with 2 P at 1.75 Å and 1 Ga at 1.86 Å. One Ga has 1 C at 1.86 Å and 2 P at 2.26 Å, and lies 0.79 Å from a site of Ga, which in the perfect crystal has 4 neighbours at a mean 2.36 Å. The host's other largest moves are P by 0.37 Å, P by 0.37 Å, P by 0.33 Å and P by 0.33 Å.", "nearest_atoms_Å": ["Ga 0.00 -0.93 0.00", "C 0.00 0.93 0.00", "P 1.17 1.48 -1.17", "P -1.17 1.48 1.17", "P -1.48 -1.80 -1.48", "P 1.48 -1.80 1.48"]}, "Bader_charges_and_volumes_in_r²SCAN": "C -2.06 e and 17.0 Å³; Ga +1.02 e and 14.7 Å³; the perfect host's Ga +0.92 e and 14.7 Å³; the perfect host's P -0.92 e and 25.8 Å³", "elastic_dipole_eV": {"r²SCAN": [0.2, 15.6, 0.2, 0.0, 5.1, 0.0], "HSE06": [0.0, 15.3, 0.0, 0.0, 5.2, 0.0], "PBEsol": [0.1, 14.2, 0.1, 0.0, 4.6, 0.0]}, "relaxation_volume_Å3": {"r²SCAN": 9.7, "HSE06": 9.3, "PBEsol": 9.1}}, "saddle": {"charge": 0, "net_spin_μB": 0, "structure_in_r²SCAN": {"point_group_within_0.04_Å": "1", "in_words": "One C lies between the sites, with 1 P at 1.76 Å and 1 Ga at 1.95 Å. The host's other largest moves are Ga by 0.47 Å, P by 0.35 Å and P by 0.33 Å.", "nearest_atoms_Å": ["C 0.00 0.00 0.00", "P 0.14 1.69 -0.49", "Ga -1.81 -0.17 0.69", "P -3.06 -1.48 -0.66"]}, "Bader_charges_and_volumes_in_r²SCAN": "C -1.41 e and 15.1 Å³", "elastic_dipole_eV": {"r²SCAN": [10.2, 6.3, -1.4, 2.8, 1.8, 2.4], "HSE06": [10.2, 5.9, -1.4, 2.8, 1.6, 2.5], "PBEsol": [8.7, 6.5, -2.0, 2.9, 2.4, 1.8]}, "relaxation_volume_Å3": {"r²SCAN": 9.2, "HSE06": 9.0, "PBEsol": 8.3}}, "hop": {"largest_moves_between_its_ends": "C by (0.3, 0.5, -1.3) Å and P by (-0.3, 0.9, -0.2) Å", "migration_dipole_eV": {"r²SCAN": [4.9, 1.0, -6.8, 2.8, 1.8, 2.4], "HSE06": [5.2, 0.9, -6.5, 2.8, 1.6, 2.5], "PBEsol": [3.9, 1.7, -6.8, 2.9, 2.4, 1.8]}, "migration_volume_Å3": {"r²SCAN": -0.5, "HSE06": -0.3, "PBEsol": -0.7}, "slopes_of_the_barrier": {"meV_per_%_of_biaxial_strain": {"(0 0 1)": {"r²SCAN": -117, "HSE06": -116, "PBEsol": -117}, "(0 1 0)": {"r²SCAN": 27, "HSE06": 20, "PBEsol": 44}, "(1 0 0)": {"r²SCAN": 99, "HSE06": 100, "PBEsol": 86}}, "meV_per_%_of_strain_under_uniaxial_stress": {"[1 1 0]": {"r²SCAN": -82, "HSE06": -82, "PBEsol": -75}, "[1 -1 0]": {"r²SCAN": -33, "HSE06": -31, "PBEsol": -39}, "[1 0 -1]": {"r²SCAN": 31, "HSE06": 26, "PBEsol": 46}, "[0 1 1]": {"r²SCAN": 20, "HSE06": 21, "PBEsol": 12}, "[0 1 -1]": {"r²SCAN": 77, "HSE06": 77, "PBEsol": 72}, "[1 0 1]": {"r²SCAN": -5, "HSE06": -6, "PBEsol": -3}}}, "classical_rates_with_an_assumed_prefactor_of_1e13_per_s": {"at_400_°C": {"log10_of_hops_per_s": {"r²SCAN": 6.8, "HSE06": 5.9, "PBEsol": 7.0}, "factor_at_1_GPa_of_pressure": {"r²SCAN": 1.1, "HSE06": 1.0, "PBEsol": 1.1}, "range_of_the_methods_in_decades": 1.1}}}, "agreement_of_the_methods": "Each of the defect's volumes and slopes has 3 methods. Of the 11 that aren't close to zero, they agree on every sign, and their range is a median 14% of the largest size.", "series_in_r²SCAN": {"hydrostatic_pressure": {"volume_change_%": [-1.5, 0.0, 1.5], "pressure_GPa": [1.36, 0.0, -1.27], "lowest_form": {"change_in_formation_energy_meV": [80, 0, -80], "mean_distance_from_C_to_its_2_nearest_P_Å": [1.741, 1.745, 1.749]}, "saddle": {"change_in_formation_energy_meV": [76, 0, -75], "mean_distance_from_C_to_its_1_nearest_P_Å": [1.759, 1.765, 1.771]}, "barrier_eV": [0.826, 0.834]}, "biaxial_strain_on_(0 0 1)_unless_another_is_named": {"strain_%": [-2.0, -1.0, 0.0, 1.0, 2.0], "stress_GPa": [-3.24, -1.57, 0.0, 1.46, 2.83], "volume_change_per_unit_strain": 1.15, "lowest_form": {"plane": ["(0 1 0)", "(0 1 0)", null, "(0 0 1)", "(0 0 1)"], "change_in_formation_energy_meV": [-275, -133, 0, -160, -326], "mean_distance_from_C_to_its_2_nearest_P_Å": [1.74, 1.742, 1.745, 1.748, 1.753]}, "saddle": {"plane": ["(1 0 0)", "(1 0 0)", null, "(0 0 1)", "(0 0 1)"], "change_in_formation_energy_meV": [-83, -40, 0, -181, -366], "mean_distance_from_C_to_its_1_nearest_P_Å": [1.754, 1.759, 1.765, 1.773, 1.781]}, "barrier_eV": [1.022, 0.923, 0.808, 0.79]}, "uniaxial_stress_along_[1 1 0]_unless_another_is_named": {"strain_%": [-1.0, 0.0, 1.0], "stress_GPa": [-1.52, 0.0, 1.45], "volume_change_per_unit_strain": 0.56, "lowest_form": {"direction": ["[1 0 -1]", null, "[1 1 0]"], "change_in_formation_energy_meV": [-118, 0, -80], "mean_distance_from_C_to_its_2_nearest_P_Å": [1.742, 1.745, 1.746]}, "saddle": {"direction": ["[0 1 -1]", null, "[1 1 0]"], "change_in_formation_energy_meV": [-51, 0, -113], "mean_distance_from_C_to_its_1_nearest_P_Å": [1.758, 1.765, 1.768]}, "barrier_eV": [0.897, 0.797]}}, "run_times": ["r²SCAN relaxation and search for lower states of the perfect supercell, in the DFT code (256 atoms): 176 s on 32 vCPUs (AMD EPYC).", "r²SCAN relaxation and search for lower states, in the DFT code (257 atoms): 196 s on 32 vCPUs (AMD EPYC).", "r²SCAN relaxations and searches for lower states under strain of the perfect supercell, in the DFT code, 7 runs (256 atoms): 316 to 649 s each on 32 vCPUs (AMD EPYC).", "r²SCAN relaxations and searches for lower states under strain, in the DFT code (257 atoms): 1,710 s on 32 vCPUs (Intel Xeon).", "r²SCAN saddle search and search for lower states, in the DFT code (257 atoms): 2,349 s on 32 vCPUs (Intel Xeon).", "r²SCAN saddle searches and searches for lower states under strain, in the DFT code (257 atoms): 2,649 s on 32 vCPUs (Intel Xeon).", "HSE06 relaxation and search for lower states of the perfect supercell, in the DFT code (256 atoms): 56 s on one H200.", "HSE06 relaxation and search for lower states, in the DFT code (257 atoms): 54 s on one H200.", "HSE06 saddle search and search for lower states, in the DFT code (257 atoms): 80 s on one H200.", "PBEsol relaxation and search for lower states of the perfect supercell, in the DFT code (256 atoms): 196 s on 16 vCPUs (AMD EPYC).", "PBEsol relaxation and search for lower states, in the DFT code (257 atoms): 356 s on 16 vCPUs (Intel Xeon).", "PBEsol saddle search and search for lower states, in the DFT code (257 atoms): 608 s on 16 vCPUs (Intel Xeon)."]}